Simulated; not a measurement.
{"formula": "AlAsSe4", "space_group": "C2/c", "property": "band gap under pressure", "method": {"name": "r²SCAN+rVV10, from cells of slightly less and more volume with the shape and atoms relaxed, at 0 K", "program": "dft", "known_error": "In our tests of r²SCAN on nine mostly stiff crystals without moments, the gap's dE/d ln V was on average 1.0 eV from the measured one and its dE/dP 7 meV per GPa, though a soft crystal's error per GPa can be many times that."}, "notes": ["Its molecules, chains or layers are only weakly bound to one another, so the modulus, and any slope per GPa, is rough."], "caution": "Some of these results are doubtful; see the notes after them.", "values": {"gap_slope_with_pressure_meV_per_GPa": -169, "gap_slope_with_log_volume_eV": 1.99, "least_direct_gap_slope_with_log_volume_eV": 0.95, "hydrostatic_bulk_modulus_GPa": 11.8}, "structure": {"cell": {"a": 11.114, "b": 6.127, "c": 11.17, "beta": 113.77}, "sites": [["Al", "4e", 0, 0.0677, 0.25], ["As", "4e", 0, 0.5663, 0.25], ["Se", "8f", 0.0464, 0.1906, 0.925], ["Se", "8f", 0.1757, 0.3264, 0.2941]], "relaxed_in": "r²SCAN+rVV10", "starting_structure": "a calculated one from the Alexandria database"}, "ground_state": {"method": "r²SCAN+rVV10", "program": "dft", "energy_above_hull_meV_per_atom": 110, "band_gap_eV": 0.99, "magnetic_order": "none"}, "notes_on_the_results": {"notes": ["With 2% less and more volume (steps of 0.02 in ln V), and the shape and atoms relaxed, the pressure changes by +0.25 and −0.22 GPa, which is a bulk modulus of 11.8 GPa. Each 1% of volume changes a by 0.42%, b by 0.11% and c by 0.53%, and the angles too.", "The r²SCAN+rVV10 gap changes by −39 meV when squeezed and by +41 meV when stretched, so dE/d ln V is 1.99 eV and dE/dP is −169.2 meV per GPa.", "The least direct gap changes by −16 meV when squeezed and by +21 meV when stretched, so its dE/d ln V is 0.95 eV and its dE/dP is −80.2 meV per GPa.", "A slope of under 1 eV in the volume is within the method's error, so even its sign is unsure.", "The remaining notes are on the crystal's structure and ground state.", "The crystal's relaxation began in space group P-1 with 12 atoms in the primitive cell, and ended within 0.03 Å of the higher symmetry of space group C2/c.", "At its size, the gap in r²SCAN+rVV10 is typically 20 to 40% too narrow, by our tests, and can be under half the real one."]}, "run_times": {"this_property": ["r²SCAN+rVV10 relaxation in a fixed cell, 11 runs (12 atoms, 108 k-points): from 18 s (1 step) to 87 s (5 steps) on 16 vCPUs, summing to 7.6 min.", "r²SCAN+rVV10 single point with band energies, 3 runs (12 atoms): from 13 s (75 k-points, bands at 96 k-points) to 28 s (32 k-points, bands at 57 k-points) on 16 vCPUs (Intel Xeon), summing to 64 s.", "Together these used 2.3 vCPU-hours."]}}